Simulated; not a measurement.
{"formula": "YF3", "space_group": "P-3c1", "property": "point defect", "of": {"defect": "interstitial Li"}, "method": {"name": "r²SCAN supercell at one k-point, searched from several starting structures in PBEsol, corrected for its size, and set against HSE06's band edges", "program": "VASP 6.6.1, with our DFT code for the band edges and the permittivity, and pydefect 0.10.1 for the correction", "known_error": "This sort of defect wasn't checked systematically, but donors' levels deeper than 0.1 eV were 0.4 eV from measured ones on average, and anion vacancies' 0.6 eV; formation energies were 0.5 eV off for Schottky and Frenkel pairs, nearly all in halides, and a like calculation of neutral oxygen vacancies was 0.8 eV off."}, "notes": ["Charges from +1 to −3 were calculated, in a supercell of 72 atoms whose images lie 9.7 Å apart. There, at one mean-value k-point, away from Γ, VASP relaxed 17 defect structures with PBEsol, and then, with r²SCAN, the best at each charge that the defect held. A relaxation stops, often at its first step in the second functional, once it is predicted to gain under 4 meV more in the first or 8 meV in the second, and that gain is counted. One that runs out of steps may have up to 50 meV left. The size correction (after Kumagai and Oba) uses a static permittivity of 12.5 to 14.4 by axis.", "Only its likeliest places were calculated, so a lower one may have been missed. Only the nearest neighbours are listed, so longer bonds may be left out.", "The remaining notes are on the crystal's structure and ground state.", "A real form can lie above another if it is made at high pressure or temperature. DFT can also misrank two forms, as r²SCAN puts rutile above anatase, and hcp Co above bcc.", "The gap of a halide in r²SCAN is typically 25 to 35% too narrow, by our tests."], "caution": "Some of these results are doubtful; see the notes after them.", "structure": {"cell": {"a": 6.765, "c": 6.95}, "sites": [["Y", "6f", 0.3458, 0, 0.25], ["F", "2a", 0, 0, 0.25], ["F", "4d", "1/3", "2/3", 0.1822], ["F", "12g", 0.0675, 0.3742, 0.9211]], "relaxed_in": "r²SCAN", "starting_structure": "a calculated one from the Materials Project"}, "values": {"stable_charges": null, "transition_levels": null, "formation_energy_with_fermi_level_at_valence_band_top_eV": null, "formation_energy_with_fermi_level_in_mid_gap_eV": null}, "ground_state": {"method": "r²SCAN", "program": "our DFT code", "energy_above_hull_meV_per_atom": 27, "magnetic_order": "none"}, "notes_on_the_results": {"notes": ["The band edges are HSE06's, by our DFT code, 10.0 eV apart. Aligned by the mean electrostatic potential, HSE06's valence-band top lies 1.08 eV below r²SCAN's, and its conduction-band bottom 0.48 eV above r²SCAN's, whose gap is 8.46 eV with the supercell's settings. Unless it is said below, a deep level stays put while those edges move, so its depth changes by that edge's shift.", "The defect's levels aren't settled, since at a charge of −3 the whole cell rearranged. Started from the same rearrangement, the perfect supercell gains nothing that matters in PBEsol, so the rearrangement is the defect's own, and reaches too far for this cell.", "The study goes on without counting those runs of the defect, so none of the numbers below is settled. As the Fermi level rises through the gap, the defect's charge goes from +1 to 0, then −2. (+1/0) lies 8.33 eV above the valence-band top and 1.69 eV below the conduction-band bottom: its electron traps itself on a single Y (one with 11 F neighbours). That comes from the closed shell's own orbital, counted from the band edge, which avoids the self-interaction that spreads such a carrier. This level moves with that edge, so HSE06's shift is no part of its depth. (0/−2) isn't settled: it comes out 9.25 eV above the valence-band top and 0.76 eV below the conduction-band bottom, but would move towards the trapped electron's level by as much as that one is too deep, divided by its change of charge. The crossing (+1/−2) doesn't depend on that, and lies 8.94 eV above the valence-band top. A missing state could only deepen the donor level.", "At a charge of +1, it has 5 F at 1.79 to 1.97 Å. At a charge of −2, with one unpaired electron and 71% of the atoms' spin on two Y, it has 5 F at 1.79 to 2.00 Å, and 2 F atoms have moved 0.8 to 1.0 Å off their sites. At a charge of 0 the defect has the trapped electron. 88% of its orbital is on one Y. The Y's 11 bonds to F, of 2.23 to 2.92 Å, change by between −0.37 and +0.46 Å. The Y moves 0.29 Å relative to those neighbours.", "Formation energy, not settled: −1.15 eV with the Fermi level in mid-gap (−6.16 eV at the valence-band top and 0.63 eV at the conduction-band bottom), under the conditions of growth that favour the defect most, with a chemical potential, counted from the element at 0 K, of −0.57 eV for Li, in equilibrium with elemental Y and solid LiYF₄ from the Materials Project. Where the energy is below zero, the defect would form until it had moved the Fermi level.", "At a charge of 0 the defect can capture a hole from the valence-band top, which frees 8.33 eV. Its luminescence isn't settled, since its levels aren't, so these numbers are only for information. The atoms then move, by 5.7 amu^½ Å in mass-weighted distance, and give 1.65 eV to phonons, so the emission peaks at 6.68 eV. Of that relaxation, 0.60 eV is the correction for the cell's size, mostly for the ions' polarisation beyond it. The motion and its forces are only those within the cell. By the forces that set off that motion, the phonons' mean energy is 46 meV, and so the Huang–Rhys factor is 36. That makes the band 0.65 eV wide at half its height in the cold, and 0.77 eV at 300 K. The two states' parabolas cross 6.8 eV up, which is the classical barrier to capture without light. Any error in HSE06's gap passes into these energies.", "At a charge of −3 at least one starting structure didn't settle, or rearranged the whole cell, and is left out. At a charge of −2 the defect has more electrons than its kind usually holds. The extra electrons may be trapped on the host's atoms beside it, and no run shows whether they would be lower if trapped far away.", "These further numbers aren't settled. A state at a charge of −3 isn't counted, since the whole cell rearranged. If it is counted, then by r²SCAN's own states, at +1, 0, −1, −2 and −3, without the trapped one, (−2/−3) lies 0.73 eV below the conduction-band bottom.", "The remaining notes are on the crystal's structure and ground state.", "The crystal lies 27 meV per atom above another structure of this formula, a measured one (COD 4124705) in space group Pnma."]}, "run_times": {"this_property": ["Our DFT code, r²SCAN single point (24 atoms, 48 k-points): 8 s on 4 vCPUs (Intel Xeon 6975P-C).", "Our DFT code, HSE06 single point (24 atoms, 18 k-points): 24 s on 16 vCPUs (AMD EPYC).", "Our DFT code, r²SCAN single point with band energies (24 atoms, 5×5×5 k-mesh, bands at 4 k-points): 8 s on 4 vCPUs (AMD EPYC 9R45).", "Our DFT code, r²SCAN DFPT Γ-point phonons, permittivity and Born charges with their ground state (24 atoms, 48 k-points, further k-points of its own for the field's response): 49 s on 16 vCPUs (AMD EPYC).", "pydefect, finite-size charge corrections, 24 runs: 2 to 4 s each on 4 vCPUs, summing to 56 s.", "Its runs, timed or not, include those on the perfect crystal, and any on an element, but not those behind its hull of competing phases."]}}